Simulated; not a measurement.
{"formula": "WMn2Ni9", "space_group": "P4/mmm", "property": "magnetic ground state among collinear orders", "method": {"name": "r²SCAN", "program": "dft", "known_error": "On metals of V to Ni other than oxides and halides in our tests, it told rightly whether a magnet has a net moment or is an antiferromagnet in 82 of 96, made strong magnets' net moments 14% too large on average, and gave moments to 13 of 22 that have no magnetic order. Its competing phases and elements may have used any of our builds. Put on one zero, their energies agreed within 0.13 meV per atom in nine of ten, but about one magnetic run in fifty ended in another state."}, "notes": ["The moments are spins alone, and a site's is that within a sphere whose radius is about 0.4 of its atom's shortest bond.", "A label such as Ni2 counts that element's sites, in the structure's order.", "The values with spin–orbit coupling rest on a further run, with no atom moved and the spins started along c. All the others leave it out.", "Plain r²SCAN's moments in the antiferromagnetic metals that we tested were about right where the measured ones are large, but 1 to 2 μB too high where those are about 2 μB or less. Plain r²SCAN also gives moments, small or large, to many metals that have no magnetic order."], "caution": "Some of these results are doubtful; see the notes after them.", "structure": {"cell": {"a": 3.57, "c": 10.709}, "sites": [["W", "1a", 0, 0, 0], ["Mn", "2g", 0, 0, 0.3382], ["Ni", "1c", 0.5, 0.5, 0], ["Ni", "2e", 0, 0.5, 0.5], ["Ni", "2h", 0.5, 0.5, 0.3325], ["Ni", "4i", 0, 0.5, 0.1657]], "relaxed_in": "r²SCAN", "starting_structure": "a calculated one from the Alexandria database"}, "values": {"magnetic_order": "antiferromagnetic", "kind_of_order_is_decided_in_this_method": true, "net_moment_μB_per_formula_unit": 0.0, "site_moments_μB": {"Mn": [3.67, -3.67], "Ni2": [0.76, -0.76], "Ni3": [0.72, -0.72], "Ni4": [0.4, -0.4]}, "with_spin_orbit": {"sizes_of_spin_moments_μB": {"Mn": 3.67, "Ni": {"from": 0.0, "to": 0.77}}}, "without_it_on_the_same_k_points": {"sizes_of_spin_moments_μB": {"Mn": 3.68, "Ni": {"from": 0.0, "to": 0.77}}}, "list_of_orders": [{"order": "the ground state's order (spins opposed in none of the Mn–Mn pairs at 3.47 Å, none at 3.57 Å and all at 7.25 Å)", "energy_meV_per_magnetic_atom": -3.8}, {"order": "parallel spins", "energy_meV_per_magnetic_atom": 0}, {"order": "spins opposed in all of the Mn–Mn pairs at 3.47 Å, none at 3.57 Å and all at 7.25 Å", "energy_meV_per_magnetic_atom": 57}, {"order": "spins opposed in all of the Mn–Mn pairs at 3.47 Å, none at 3.57 Å and none at 7.25 Å", "energy_meV_per_magnetic_atom": 59}]}, "ground_state": {"method": "r²SCAN", "program": "dft", "energy_above_hull_meV_per_atom": 18}, "notes_on_the_results": {"notes": ["By their coarse meshes of k-points, the list's energies can be several meV off.", "Spins are parallel out to 6.68 Å, and opposed in all of the Ni3–Ni3 pairs at 7.12 Å and in none of the Mn–Mn pairs at 7.14 Å. That leaves out the Ni atoms with smaller moments. The spins form (001) layers 1.8 to 7.2 Å apart, three up and three down.", "This is the lowest state found from 13 collinear starts. The list's distances and energies, per magnetic atom, are from rougher runs with fewer k-points, on the structure relaxed from parallel spins. With the two compared states relaxed and with the full k-points, this state lies 4.2 meV per magnetic atom below parallel spins. The list leaves out further states, from +86 up. The atoms that count as magnetic here are all of the Mn and 4/9 of the Ni."]}}